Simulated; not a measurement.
{"formula": "Li4YOsO6", "space_group": "C2", "property": "Mössbauer parameters", "of": {"nucleus": "189Os"}, "method": {"name": "r²SCAN", "program": "dft", "known_error": "These runs use the DFT code's usual PAW data, as the ground state did."}, "notes": ["The parameters are for atoms at rest. Velocities are for the γ ray of 36.2 keV. The coupling is eQVzz, for the ground level's tabulated quadrupole moment Q of +860 mb (Stone, IAEA, INDC(NDS)-0833, 2021).", "The hyperfine field rests on the calculated magnetic order, leaves out its orbital and dipolar parts, which can be as large, and isn't given as a value. It has hardly been tested at this nucleus, and may be several times off.", "The isomer shift is against a source of ¹⁸⁹Ir, from the density at the nucleus by a straight line that is fitted to the measured shifts of 5 sites. So few sites, none of them in an alloy, make the known error itself unsure, and three of them are complex ions, which we calculated in salts of our own choice. We haven't compared this nucleus's calculated couplings with measured ones.", "Spin–orbit coupling is left out, which can move the gradients at and beside Os. In our tests it moved some heavy elements' by next to nothing, and Bi's in Bi₂Se₃ by over half.", "The gradients are those of the magnetic state, whose order, uneven filling of the orbitals or slight distortion can give a site a gradient or an asymmetry that the structure's symmetry forbids.", "The gradient at Os depends on how its open d shell is filled, which spin–orbit coupling, left out here, can change. In our tests on four salts of Fe with nearly degenerate d orbitals, the splittings were mostly 1.6 to 3 times too large.", "The remaining notes are on the crystal's structure and ground state.", "With spin–orbit coupling a gap in r²SCAN is usually too narrow, so it needn't be nearer the real one than the gap without.", "The magnetic orders were compared without spin–orbit coupling, which is strong on Os, and can change which is lowest.", "r²SCAN can choose the wrong magnetic order, or give one to a crystal that really has none."], "caution": "The crystal's structure or ground state is in some doubt; see the notes after the results.", "values": {"sites": {"Os": {"isomer_shift_mm_per_s": -0.08, "quadrupole_coupling_mm_per_s": -1.27, "Vzz_1e21_V_per_m2": -1.78, "asymmetry": 0.69, "Vzz_axis": "at 55° to its shortest bond (to O)", "contact_hyperfine_field_T": null}}}, "structure": {"cell": {"a": 5.32, "b": 9.48, "c": 5.154, "beta": 107.57}, "sites": [["Li", "2a", 0, 0, 0], ["Li", "2a", 0, 0.2811, 0], ["Li", "2a", 0, 0.6781, 0], ["Li", "2b", 0, 0.8138, 0.5], ["Y", "2b", 0, 0.4793, 0.5], ["Os", "2b", 0, 0.1485, 0.5], ["O", "4c", 0.2128, 0.0003, 0.7351], ["O", "4c", 0.2353, 0.1508, 0.2658], ["O", "4c", 0.2238, 0.2972, 0.7356]], "relaxed_in": "r²SCAN", "starting_structure": "a calculated one from the Open Quantum Materials Database"}, "ground_state": {"method": "r²SCAN", "program": "dft", "energy_above_hull_meV_per_atom": 35, "magnetic_order": "antiferromagnetic"}, "notes_on_the_results": {"notes": ["At Os the calculation gives a contact hyperfine field of size 102.7 T.", "By Löwdin's projections in the DFT code, Os's d orbitals hold 5.77 electrons, and dxy + dx²−y² − (dxz + dyz)/2 − dz² is +0.01, with z along the axis of Vzz. These counts move charge from anions to cations, so they compare only between sites with like neighbours, and to about 0.03 electron. A positive imbalance makes Vzz more positive, but uneven p orbitals, which aren't counted, often outweigh it.", "The remaining notes are on the crystal's structure and ground state.", "Without a U, the gap in r²SCAN of a compound with moments on an open d shell can be several times too narrow."]}, "run_times": {"this_property": ["r²SCAN single point with electric field gradients (24 atoms, 144 k-points, spin-polarised): 2.2 min on 4 vCPUs (Intel Xeon).", "r²SCAN single point (24 atoms, 144 k-points, spin-polarised): 12 s on 16 vCPUs (AMD EPYC).", "Together these used 12 vCPU-minutes."]}}